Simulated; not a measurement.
{"formula": "BeSe", "space_group": "F-43m", "property": "vacancy", "of": {"defect": "Se vacancy", "charge": 0}, "method": {"name": "r²SCAN supercell, relaxed in a fixed cell", "program": "dft", "known_error": "In 25 pure metals the vacancy's energy was 0.3 eV from the measured one on average and up to 1.1 eV off, and five vacancies other than O's in compounds with a gap were 0.2 to 1.1 eV too low; no alloy or metallic compound was checked, and of magnetic compounds only two oxides, whose O vacancies were 0.3 and 0.9 eV too high."}, "notes": ["It is in a supercell of 64 atoms that repeats every 10.3 Å.", "In the compound the chemical potential of Se is at most its element's, and wherever it is lower, the vacancy costs less by as much.", "Only the neutral defect was calculated, though in a crystal with a gap a charged one may cost less.", "The remaining notes are on the crystal's structure and ground state.", "The gap in r²SCAN is typically 20 to 30% too narrow, by our tests."], "structure": {"cell": {"a": 5.163}, "sites": [["Be", "4a", 0, 0, 0], ["Se", "4c", 0.25, 0.25, 0.25]], "relaxed_in": "r²SCAN", "starting_structure": "a calculated one from the Materials Project"}, "values": {"formation_energy_with_its_atom_put_in_its_element_eV": 5.24, "the_same_with_no_atom_moved_eV": 5.39, "element_as": "trigonal Se (space group P3_121)", "change_of_net_moment_muB": 0.0}, "ground_state": {"method": "r²SCAN", "program": "dft", "energy_above_hull_meV_per_atom": 0, "magnetic_order": "none"}, "notes_on_the_results": {"notes": ["Relaxing moves the nearest atoms: 4 Be by 0.15 Å inwards on average.", "The crystal's gap in r²SCAN is 3.13 eV, and the vacancy leaves 2.0 electrons in it, about 0.8 eV above the valence band.", "A learned potential (PET-OMat) gave DFT its first guess, and found no other low minimum by pushing the atoms around this vacancy."]}, "run_times": {"this_property": ["The learned potential PET-OMat, relaxations of a supercell with a vacancy (63 atoms, 1 defect position): 26 s on 16 vCPUs (AMD EPYC).", "r²SCAN relaxation in a fixed cell, 2 runs (2×2×2 k-mesh): 45 s (63 atoms, 3 steps) and 68 s (64 atoms, 4 steps) on 16 vCPUs.", "r²SCAN single point, 3 runs (63 atoms): from 17 s (3×3×3 k-mesh) to 83 s (2×2×2 k-mesh, spin-polarised) on 16 vCPUs (AMD EPYC), summing to 3.0 min.", "r²SCAN single point, 3 runs: from 1 s (2 atoms, 256 k-points) to 37 s (63 atoms, 2×2×2 k-mesh) on 4 vCPUs (AMD EPYC), summing to 40 s.", "Together these used 88 vCPU-minutes.", "Its runs, timed or not, include those on the perfect crystal, but not any shared ones behind its element's energy."]}}